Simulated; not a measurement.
{"property": "adsorption energy", "adsorbate": "SiCl4", "adsorbate_name": "silicon tetrachloride", "adsorbate_formula": "Cl4Si", "surface": "bare Mo(110)", "series": ["Adsorption of the chlorosilanes on bare Mo(110), changing the number of Cl", "Adsorption of the methylchlorosilanes on bare Mo(110), changing the number of Cl", "Adsorption of the compounds SiX4 on bare Mo(110), changing the ligands", "Adsorption of the compounds MCl4 on bare Mo(110), changing the central atom M", "Adsorption of SiCl4 on the close-packed faces of bare metals, changing the metal", "Adsorption of SiCl4 on the metals, nitrides and oxides that meet in selective deposition, changing the surface"], "definition": "The energy of the slab with one adsorbate, less those of the relaxed clean slab and the free adsorbate, so that a negative one means binding. It has no zero-point, thermal or spin–orbit term.", "method": "Plane-wave PAW DFT, with a dipole correction and Gaussian smearing of 0.2 eV, extrapolated to none. r²SCAN+rVV10 relaxed the slabs at a cutoff of 570 eV with a Γ-centred 3×3 mesh. rev-vdW-DF2 and vdW-DF2 each relaxed the lowest structure and its references again, with no search of its own (so a looser form may be lower in it) and with the slab scaled to its own lattice, at 510 eV (570 for vdW-DF2). The free adsorbate is in a box, at Γ with 0.01 eV of smearing. The DFT code's cutoffs are the middle of a smooth edge, and its single points have its search for lower electronic states. The slab's runs have no spin.", "slab": "The slab was cut from the bulk crystal, with 4 atomic layers. The lowest 2 are held at the bulk's places. Its cell has 64 Mo, and one adsorbate on one side, which is 0.89 per nm².", "search": "The learned potential PET-MAD with D3 and another learned potential proposed poses from 208 starts and 52 further moves. DFT took a few steps in 13 trials, and went on to relax 4. The search was for the whole molecule, and didn't look for its reactions, whose products may lie much lower. Starts were put in contact, so a barrier may lie between the gas and a structure here.", "known_errors": "Against 16 measured energies of NH₃ and small organic molecules on Cu, Ag, Au and Pt, r²SCAN+rVV10 failed our check. It missed them by 0.22 eV on average (31% of their mean), always binding too strongly, and changes between like cases by 0.22 eV (42%). The other methods' errors in the energies were 11% in rev-vdW-DF2, 34% in vdW-DF2 and 55% in RPBE (4 cases). None of those adsorbates had Cl or Si. Against the RPA on its own structures, on Cu, Ru, Mo and TiN, r²SCAN+rVV10 bound molecules more strongly by 0.42 eV on average (44%, in 38 cases), and atoms and radicals by 0.45 eV (12%, in 17). rev-vdW-DF2 did so by 21% and 13%. In 70 random cases, two searches that were at least as thorough as this one differed by over 0.05 eV in five (by up to 1.2 eV, or about 50%), and in a sixth only one of them found a minimum with the molecule whole. So a lower structure is missed in a few per cent or more. In 25 cases, 1.3 to 2 times the area moved the energy by 0.02 eV on average (1%), and 0.19 at most. On ten metallic faces two more held layers moved CO's and O's energies by 0.06 eV on average (2%), and by 0.13 at most.", "adsorption_energy_eV": {"r²SCAN+rVV10": -0.77, "rev-vdW-DF2": -0.67, "vdW-DF2": -0.39}, "agreement": "The 3 functionals agree on the sign. They span 0.38 eV, or 49% of r²SCAN+rVV10's value.", "lower_product_from_another_start": {"about": "So in r²SCAN+rVV10 the whole adsorbate is at best metastable. The barrier to this wasn't calculated and may be high, and other products may lie lower.", "binding": "It is split into ClSi (bonded to the surface's Mo) and 3 × Cl (bonded to the surface's Mo). Within the adsorbate 3 Si–Cl bonds opened.", "energy_from_the_same_zero_eV": {"r²SCAN+rVV10": -6.09, "rev-vdW-DF2": -5.7, "vdW-DF2": -4.55}}, "log10_of_the_desorption_rate_per_s": {"about": "Only an estimate, which takes the binding energy for the barrier. Its prefactor of 1e16 per second is assumed, and could be off by two or three powers of ten. Each 0.1 eV of error in the energy is about another, and r²SCAN+rVV10 mostly binds too strongly, so the true rate is probably higher, and may lie outside the range. A reaction may come first.", "150 °C": {"r²SCAN+rVV10": 7, "range_over_the_functionals": [7, 11]}, "300 °C": {"r²SCAN+rVV10": 9, "range_over_the_functionals": [9, 13]}}, "in_r²SCAN+rVV10": {"geometry": {"about": "A bond here is a distance within 0.4 Å of the sum of two covalent radii, or 0.3 Å with H.", "binding": "3 of its Cl are each bonded to 1 Mo of the surface.", "bonds_to_the_surface": {"adsorbate Cl (which had bonds to 1 Si) to surface Mo": {"ang": [2.75, 2.75, 2.79], "bond_index_ICOBI": [0.17, 0.17, 0.15]}}, "height_of_its_lowest_Cl_over_the_outermost_Mo_ang": 2.79, "its_most_changed_bonds_free_and_adsorbed_ang": {"Si–Cl": [[2.022, 2.047], [2.022, 2.046], [2.022, 2.042], [2.022, 2.019]]}, "largest_move_in_the_slab_but_for_H_ang": {"Mo": 0.06}, "shortest_distance_to_its_periodic_images_ang": 7.58}, "parts_of_the_energy_eV": {"straining_the_slab": 0.08, "straining_the_adsorbate": 0.02, "joining_the_two_in_those_shapes": -0.87}, "rVV10's_term_within_the_whole_eV": -0.53, "bader_charges_e": {"net_on_the_adsorbate's_atoms": -0.17, "at_its_closest_bonds_before_and_after": {"adsorbate Cl (which had bonds to 1 Si)": [-0.76, -0.79], "surface Mo": [-0.07, 0.04]}}, "dipole_of_the_free_adsorbate_debye": 0.0, "work_function_clean_and_covered_eV": [4.74, 3.85], "d_band_centre_of_the_clean_site_from_the_fermi_level_eV": {"Mo": -0.22}, "vibrations": {"about": "Harmonic and unscaled. The slab is fixed but for atoms bonded to the adsorbate (unless 6.5 or more times as heavy as their partner), so some modes are partly the slab's. The zero-point change is with all of it fixed. The adsorbed list has only modes with over 12% of their kinetic energy on the adsorbate. Modes against the surface are rough, and those under 100 cm⁻¹ aren't listed.", "free_per_cm": [614, 611, 611, 416, 218, 218, 218, 145, 145], "adsorbed_per_cm": [599, 557, 557, 370, 201, 198, 188, 181, 160, 156, 149, 139], "change_of_zero_point_energy_on_adsorption_eV": 0.01}, "structure": {"about": "In Å, from the slab's nearest atom, with z along the outward normal.", "cell_ang": [[10.891, 0.0, 0.0], [-3.63, 10.268, 0.0], [0.0, 0.0, 28.0]], "adsorbate": ["Si 1.53 0.86 3.43", "Cl -0.21 0.04 2.74", "Cl 3.10 -0.24 2.74", "Cl 1.73 2.78 2.74", "Cl 1.51 0.87 5.45"], "nearest_atoms_of_the_slab": ["Mo 0.00 0.00 0.00", "Mo 1.83 2.59 0.00", "Mo 2.76 -0.01 -0.02", "Mo 5.48 0.01 -0.07", "Mo 3.65 -2.58 -0.07", "Mo 0.92 5.16 -0.07", "Mo -2.73 0.01 -0.07", "Mo -0.92 2.60 -0.09", "Mo 0.92 -2.58 -0.07", "Mo 4.58 2.59 -0.07"]}}, "as_the_other_functionals_relaxed_it": {"rev-vdW-DF2": {"lattice_longer_by_percent": 0.1, "bond_from_its_Cl_to_Mo_ang": 2.71}, "vdW-DF2": {"lattice_longer_by_percent": 2.7, "binding": "No atom of it is within bonding distance of the surface, and it has no ordinary hydrogen bond.", "distance_from_its_Cl_to_Mo_ang": 3.64}}, "orbital_levels_from_the_vacuum_eV": {"about": "An empty level within 1.2 eV of the vacuum is left out.", "r²SCAN+rVV10": {"free_adsorbate": {"highest_filled": -8.47, "lowest_empty": -1.39}}}, "runs_below": "They are those on the slab with its adsorbate, and any that ran out of memory. The references' had like inputs, and are left out with their warnings. The first steps were stopped after six on purpose, which the DFT code can call a failure.", "run_times": ["relaxations with a learned potential, and not DFT, 2 runs (69 atoms): 1 to 16 s each on one shared H100.", "anneals by molecular dynamics, and relaxations with a learned potential, and not DFT (69 atoms): 17 s on one shared H100.", "search for poses with the learned potential PET-MAD-S 1.6.0 and D3 (69 atoms): 411 s on 16 vCPUs (AMD EPYC).", "r²SCAN+rVV10 first steps from several poses in the DFT code, 4 runs (69 atoms): 586 to 1,216 s each on 8 vCPUs (AMD EPYC).", "r²SCAN+rVV10 relaxation, 3 runs (69 atoms): 305 to 684 s each on 8 vCPUs (AMD EPYC).", "r²SCAN+rVV10 forces at displaced structures, for vibrations, in the DFT code (69 atoms): 4,632 s on 8 vCPUs (AMD EPYC).", "run in the DFT code that needed more memory, 2 runs: 310 to 330 s each on 8 vCPUs (AMD EPYC).", "r²SCAN+rVV10 single point (69 atoms): 262 s on 16 vCPUs (AMD EPYC).", "r²SCAN+rVV10 single point (69 atoms): 258 s on 8 vCPUs (AMD EPYC).", "rev-vdW-DF2 relaxation, 2 runs (69 atoms): 172 to 297 s each on 8 vCPUs (AMD EPYC).", "rev-vdW-DF2 single point, 2 runs (69 atoms): 74 to 77 s each on 8 vCPUs (AMD EPYC).", "vdW-DF2 relaxation, 2 runs (69 atoms): 202 to 746 s each on 8 vCPUs (AMD EPYC).", "vdW-DF2 single point, 2 runs (69 atoms): 45 to 49 s each on 16 vCPUs (AMD EPYC)."]}